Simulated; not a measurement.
{"formula": "Rb2LiMnCl5", "space_group": "Cmc2_1", "property": "Bader charges", "method": {"name": "r²SCAN+U+rVV10 (U = 1.7 eV on Mn), with Bader's analysis of the density", "program": "our DFT code", "known_error": "In our tests on over 100 crystals, our DFT code's and VASP's mean charges of an element differed by 0.01 e in the median, and by about 0.3 e at most, in perchlorates, where our DFT code's match a calculation with all the electrons."}, "notes": ["Sites are numbered by element in the order of the structure's list, and are given only where an element's atoms differ by 0.05 e or more.", "A Bader charge is not an oxidation state: in a salt it's usually smaller, and in an alloy it also counts how the atoms share the space.", "Our own script averages the atoms' charges, and gives any maximum of the density on a bond between two like atoms of a non-metal or metalloid to those atoms.", "The remaining notes are on the crystal's structure and ground state.", "In our tests on five chlorides and bromides, the gap in r²SCAN with a U was up to 1.5 eV too narrow.", "r²SCAN+U+rVV10 can choose the wrong magnetic order, or give one to a crystal that really has none."], "structure": {"cell": {"a": 4.126, "b": 18.511, "c": 12.539}, "sites": [["Rb", "4a", 0, 0.124, 0], ["Rb", "4a", 0, 0.1206, 0.3783], ["Li", "4a", 0, 0.2304, 0.6724], ["Mn", "4a", 0, 0.4127, 0.2145], ["Cl", "4a", 0, 0.0392, 0.6373], ["Cl", "4a", 0, 0.3019, 0.322], ["Cl", "4a", 0, 0.3118, 0.0632], ["Cl", "4a", 0, 0.3511, 0.6867], ["Cl", "4a", 0, 0.4849, 0.3763]], "relaxed_in": "r²SCAN+U+rVV10 (U = 1.7 eV on Mn)", "starting_structure": "a calculated one from the Alexandria database"}, "values": {"mean_charges_e": {"Rb": 0.86, "Li": 0.91, "Mn": 1.42, "Cl": -0.81}, "charges_of_unlike_sites_e": {"Cl1": -0.75, "Cl2": -0.81, "Cl3": -0.85, "Cl4": -0.86, "Cl5": -0.78}, "mean_basin_volumes_Å3": {"Rb": 26.5, "Li": 4.0, "Mn": 12.9, "Cl": 33.9}}, "ground_state": {"method": "r²SCAN+U+rVV10", "program": "our DFT code", "energy_above_hull_meV_per_atom": 57, "magnetic_order": "antiferromagnetic"}, "run_times": {"this_property": ["Our DFT code, r²SCAN+U+rVV10 single point with Bader charges (36 atoms, 40 k-points, spin-polarised): 82 s on 16 vCPUs (AMD EPYC)."]}}